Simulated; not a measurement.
{"formula": "CuNiSnS4", "space_group": "Imma", "property": "magnetocrystalline anisotropy and orbital moments", "method": {"name": "r²SCAN with spin–orbit coupling, in the projected form, by second variation, summed by tetrahedra, without the spins' canting", "program": "dft", "known_error": "On 20 ferromagnetic metals in our tests, given their measured structures and orders, it had the measured easy direction for 16 and the anisotropy constant within a factor of two for 10, but another order can reverse its sign. r²SCAN has no unique form for spins that can tilt. On 60 random magnets with small cells, in the DFT code but with smearing, older PAW data and coarser k-meshes, the spin–orbit part in its multicollinear form, which we trust less, differed from the projected form's by a median of 21%, and had the other sign for 6."}, "notes": ["The anisotropy is for 0 K, and includes the dipolar energy. We haven't tested the orbital moments against measurements.", "The remaining notes are on the crystal's structure and ground state.", "Without a U, r²SCAN can turn an insulating sulfide or selenide with moments into a metal, as r²SCAN did GaV₄S₈ in our tests, though most such metals had no gap in HSE06 either.", "r²SCAN can give a metal moments that are too large, or that the real one lacks, and can choose the wrong order."], "structure": {"cell": {"a": 7.091, "b": 7.237, "c": 9.963}, "sites": [["Cu", "4e", 0, 0.25, 0.6343], ["Ni", "4c", 0.25, 0.25, 0.25], ["Sn", "4a", 0, 0, 0], ["S", "8h", 0, 0.024, 0.2521], ["S", "8i", 0.2474, 0.25, 0.4852]], "relaxed_in": "r²SCAN", "starting_structure": "a calculated one from the Alexandria database"}, "values": {"anisotropy_constant_MJ_per_m3": 0.047, "anisotropy_energy_meV_per_magnetic_atom": 0.038, "easy_axis": "c", "hard_axis": "a", "direction_is_clear_of_the_k_point_error": true, "spin_magnetisation_T": 0.09, "orbital_moments_μB": {"spins along c": {"Cu": 0.014, "Ni": 0.061}, "spins along b": {"Cu": 0.014, "Ni": 0.051}}}, "ground_state": {"method": "r²SCAN", "program": "dft", "energy_above_hull_meV_per_atom": 26, "magnetic_order": "ferromagnetic"}, "notes_on_the_results": {"notes": ["Spin–orbit coupling is added to the collinear state by second variation. In r²SCAN the spin moments within atomic spheres are Cu −0.09, Ni 1.03 μB.", "The easiest direction is c. Spins along b cost 0.0376 meV per magnetic atom more, and along a, the hardest, 0.0437. The barrier between the first two is K = 0.047 MJ/m³, to within about 0.002 from the k-points and how they are summed.", "In meV per magnetic atom, the energy along b less that along c is made of +0.0371 from spin–orbit coupling in second variation with smearing, +0.0013 from removing the smearing and −0.0008 from the dipolar fields between the atoms (without a sample's shape). Half the change in each element's spin–orbit energy is Cu −0.0023, Ni +0.0538, Sn +0.0006, S −0.0163. That splits what two elements cause together equally between them, and would add up to the first part if second order were exact.", "Orbital moments are means over a site's atoms, projected on orthogonalised (Löwdin) atomic orbitals, in second variation, and positive where parallel to the atom's spin.", "The anisotropy field 2|K|/M would be 1.30 T and the hardness 2.67, but no field, magnetic hardness or energy product is given as a value where μ₀M is under 0.2 T.", "The dipolar part is summed over the spin density of the run without spin–orbit coupling. It leaves out each atom's field on itself, taking an atom to be all the points that lie nearest to it.", "In its projected form, r²SCAN sees the spin density only along the direction that is being tested, so a tilt of the spins away from that direction has no exchange field. Symmetry lets the spins cant when they lie along some of these directions. The projected form leaves out the energy of that canting, which can exceed the whole anisotropy, and reverse its sign.", "The finest k-mesh has 1,440 points. The directions' energies are summed on it by tetrahedra, which have no smearing but converge more slowly with the k-mesh. The density, the spin and orbital moments and the elements' shares have a Gaussian smearing of 0.1 eV. The PAW data and the cutoff, of 528 eV, are the defaults of the DFT code."]}, "run_times": {"this_property": ["r²SCAN single point (14 atoms, 180 k-points, spin-polarised): 88 s on 4 vCPUs (Intel Xeon).", "NumPy and SciPy, dipolar sum over the spin density: 18 s on 4 vCPUs (Intel Xeon).", "r²SCAN single point with force-theorem magnetic anisotropy, continued from the converged state (14 atoms, 180 k-points, 1,440-point k-mesh for the non-self-consistent bands, spin-polarised): 10 min on 4 vCPUs (Intel Xeon).", "Together these used 49 vCPU-minutes."]}}